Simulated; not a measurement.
{"series": "Interstitials in monolayer BiOCl", "what_changes": "what is put in", "about": "These values are gathered from the members' own records, and the series may have further members that aren't given here. A pair of members is compared in the methods that have both. The methods disagree on it if two put it in opposite orders, each by more than any stated margin, and it's otherwise too close to tell if one is within that margin. Signs are counted likewise. A percentage is null where the mean size is within the margin. Agreement between methods doesn't show that they're right.", "quantities": [{"quantity": "the neutral defect's formation energy, with every element from its own phase, in eV", "methods_and_checks": ["Plane-wave DFT, of single defects or pairs in free-standing monolayers, in cells of 72 to 252 sites at Γ, with no spin–orbit coupling. Each charge's lowest shape and spin was searched for, and charged cells are corrected to a lone defect. HSE06, r²SCAN+rVV10 and rev-vdW-DF2 are relaxed on their own lattices. The screened hybrid, whose exact exchange follows the sheet's screening, is a single point on HSE06's structure. X_Y is X on a site of Y, v a vacancy, ad an adatom and i an interstitial. The levels missed their lab check, by about 15% of the gap against 12 that were measured on substrates, and ordered those no better than chance. HSE06's type of doping was right in 24 of 26 cases. No formation energy was checked against a measurement."], "members": [{"member": "O_i", "note": "At the charge 0, r²SCAN+rVV10 has another shape or spin than HSE06, and rev-vdW-DF2 starts from that. At the charge 0 the same atoms were 1.3 eV lower as another defect, in HSE06, which isn't counted.", "HSE06": 2.27, "r²SCAN+rVV10": 2.21, "rev-vdW-DF2": 1.99}, {"member": "Cl_i", "note": "At the charge 0 the same atoms were 3.5 eV lower as another defect, in HSE06, which isn't counted.", "HSE06": 4.6, "r²SCAN+rVV10": 4.84, "rev-vdW-DF2": 4.63}], "agreement": {"margin": 0.1, "all methods": {"on_each_member's_sign": {"agree": 2, "disagree": 0}, "on_each_pair's_order": {"agree": 1, "disagree": 0}}, "r²SCAN+rVV10 against HSE06": {"on_each_member's_sign": {"agree": 2, "disagree": 0}, "on_each_pair's_order": {"agree": 1, "disagree": 0}, "mean_difference": 0.09, "mean_absolute_difference_as_percent_of_the_mean_size": 4.4, "mean_absolute_difference_in_changes_between_members_as_percent_of_their_mean_size": 12.9}, "rev-vdW-DF2 against HSE06": {"on_each_member's_sign": {"agree": 2, "disagree": 0}, "on_each_pair's_order": {"agree": 1, "disagree": 0}, "mean_difference": -0.125, "mean_absolute_difference_as_percent_of_the_mean_size": 4.5, "mean_absolute_difference_in_changes_between_members_as_percent_of_their_mean_size": 13.3}}}, {"quantity": "the (+1/0) level, in eV above the middle of each method's own gap", "methods_and_checks": ["Plane-wave DFT, of single defects or pairs in free-standing monolayers, in cells of 72 to 252 sites at Γ, with no spin–orbit coupling. Each charge's lowest shape and spin was searched for, and charged cells are corrected to a lone defect. HSE06, r²SCAN+rVV10 and rev-vdW-DF2 are relaxed on their own lattices. The screened hybrid, whose exact exchange follows the sheet's screening, is a single point on HSE06's structure. X_Y is X on a site of Y, v a vacancy, ad an adatom and i an interstitial. The levels missed their lab check, by about 15% of the gap against 12 that were measured on substrates, and ordered those no better than chance. HSE06's type of doping was right in 24 of 26 cases. No formation energy was checked against a measurement."], "members": [{"member": "O_i", "note": "HSE06's gap is 3.77 eV. At the charge +1, r²SCAN+rVV10 has another shape or spin than HSE06, and rev-vdW-DF2 starts from that. At the charge 0, r²SCAN+rVV10 has another shape or spin than HSE06, and rev-vdW-DF2 starts from that. At the charge +1 the same atoms were 1.3 eV lower as another defect, in r²SCAN+rVV10's rough search, which isn't counted. At the charge 0 the same atoms were 1.3 eV lower as another defect, in HSE06, which isn't counted. In HSE06 the charge +1 is never the lowest (negative U). This interstitial is highly metastable, and pushes one of the host's atoms off its site at only some charges. Each form is the lowest that stayed inside the sheet, so its levels and its stable and mid-gap charges may join different centres, and depend on which forms count.", "HSE06": -1.2, "screened hybrid": -1.27, "r²SCAN+rVV10": -1.29, "rev-vdW-DF2": -1.09}, {"member": "Cl_i", "note": "HSE06's gap is 3.77 eV. At the charge +1 the same atoms were 0.2 eV lower as another defect, in HSE06, which isn't counted. At the charge 0 the same atoms were 3.5 eV lower as another defect, in HSE06, which isn't counted. This interstitial is highly metastable, and pushes one of the host's atoms off its site at only some charges. Each form is the lowest that stayed inside the sheet, so its levels and its stable and mid-gap charges may join different centres, and depend on which forms count.", "HSE06": 0.61, "screened hybrid": 0.6, "r²SCAN+rVV10": 0.58, "rev-vdW-DF2": 0.79}], "agreement": {"margin": 0.1, "all methods": {"on_each_member's_sign": {"agree": 2, "disagree": 0}, "on_each_pair's_order": {"agree": 1, "disagree": 0}}, "screened hybrid against HSE06": {"on_each_member's_sign": {"agree": 2, "disagree": 0}, "on_each_pair's_order": {"agree": 1, "disagree": 0}, "mean_difference": -0.04, "mean_absolute_difference_as_percent_of_the_mean_size": 4.4, "mean_absolute_difference_in_changes_between_members_as_percent_of_their_mean_size": 3.3}, "r²SCAN+rVV10 against HSE06": {"on_each_member's_sign": {"agree": 2, "disagree": 0}, "on_each_pair's_order": {"agree": 1, "disagree": 0}, "mean_difference": -0.06, "mean_absolute_difference_as_percent_of_the_mean_size": 6.6, "mean_absolute_difference_in_changes_between_members_as_percent_of_their_mean_size": 3.3}, "rev-vdW-DF2 against HSE06": {"on_each_member's_sign": {"agree": 2, "disagree": 0}, "on_each_pair's_order": {"agree": 1, "disagree": 0}, "mean_difference": 0.145, "mean_absolute_difference_as_percent_of_the_mean_size": 16.0, "mean_absolute_difference_in_changes_between_members_as_percent_of_their_mean_size": 3.9}}}, {"quantity": "the (0/-1) level, in eV above the middle of each method's own gap", "methods_and_checks": ["Plane-wave DFT, of single defects or pairs in free-standing monolayers, in cells of 72 to 252 sites at Γ, with no spin–orbit coupling. Each charge's lowest shape and spin was searched for, and charged cells are corrected to a lone defect. HSE06, r²SCAN+rVV10 and rev-vdW-DF2 are relaxed on their own lattices. The screened hybrid, whose exact exchange follows the sheet's screening, is a single point on HSE06's structure. X_Y is X on a site of Y, v a vacancy, ad an adatom and i an interstitial. The levels missed their lab check, by about 15% of the gap against 12 that were measured on substrates, and ordered those no better than chance. HSE06's type of doping was right in 24 of 26 cases. No formation energy was checked against a measurement."], "members": [{"member": "O_i", "note": "HSE06's gap is 3.77 eV. At the charge 0, r²SCAN+rVV10 has another shape or spin than HSE06, and rev-vdW-DF2 starts from that. At the charge -1 the carrier is lower when spread over the cell in HSE06 and r²SCAN+rVV10, where a higher state that holds it is counted. At the charge 0 the same atoms were 1.3 eV lower as another defect, in HSE06, which isn't counted. At the charge -1 the same atoms were 2.8 eV lower as another defect, in r²SCAN+rVV10's rough search, which isn't counted. This interstitial is highly metastable, and pushes one of the host's atoms off its site at only some charges. Each form is the lowest that stayed inside the sheet, so its levels and its stable and mid-gap charges may join different centres, and depend on which forms count.", "HSE06": 2.1, "screened hybrid": 2.19, "r²SCAN+rVV10": 2.09}, {"member": "Cl_i", "note": "HSE06's gap is 3.77 eV. At the charge 0 the same atoms were 3.5 eV lower as another defect, in HSE06, which isn't counted. At the charge -1 the same atoms were 6.0 eV lower as another defect, in HSE06, which isn't counted. This interstitial is highly metastable, and pushes one of the host's atoms off its site at only some charges. Each form is the lowest that stayed inside the sheet, so its levels and its stable and mid-gap charges may join different centres, and depend on which forms count.", "HSE06": 1.91, "screened hybrid": 1.95}], "agreement": {"margin": 0.1, "all methods": {"on_each_member's_sign": {"agree": 2, "disagree": 0}, "on_each_pair's_order": {"agree": 1, "disagree": 0}}, "screened hybrid against HSE06": {"on_each_member's_sign": {"agree": 2, "disagree": 0}, "on_each_pair's_order": {"agree": 1, "disagree": 0}, "mean_difference": 0.065, "mean_absolute_difference_as_percent_of_the_mean_size": 3.2, "mean_absolute_difference_in_changes_between_members_as_percent_of_their_mean_size": 26.3}}}]}